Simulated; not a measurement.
{"formula": "CaSc3Cu8", "space_group": "P3m1", "property": "plasma frequency and Fermi velocity", "method": {"name": "r²SCAN", "program": "The DFT code and BoltzTraP2 26.3.1", "known_error": "In our tests on 28 metals, its plasma frequencies missed the measured ones by 13% in the median and were mostly too high, most of all in the magnets Fe and FeSn, at 1.7 and 2.6 times the measured."}, "notes": ["BoltzTraP2 interpolated the bands from 991 irreducible k-points. The sums over the Fermi surface are at 300 K, without spin–orbit coupling. The plasma frequency is Drude's, unscreened. All electrons are taken to have one mean free path λ, which isn't calculated. Correlations that make electrons heavier are left out."], "values": {"plasma_frequency_eV": 3.72, "rms_fermi_velocity_1e5_m_per_s": 3.64, "resistivity_times_mean_free_path_1e-16_ohm_m2": 13.6, "lowest_plasma_frequency_eV": 3.35, "highest_plasma_frequency_eV": 3.89, "resistivity_times_mean_free_path_along_best_axis_1e-16_ohm_m2": 12.7, "resistivity_times_mean_free_path_along_worst_axis_1e-16_ohm_m2": 15.9}, "structure": {"cell": {"a": 5.064, "c": 8.243}, "sites": [["Ca", "1a", 0, 0, 0], ["Sc", "1a", 0, 0, 0.3907], ["Sc", "1b", "1/3", "2/3", 0.4949], ["Sc", "1b", "1/3", "2/3", 0.8713], ["Cu", "1c", "2/3", "1/3", 0.4359], ["Cu", "1c", "2/3", "1/3", 0.9384], ["Cu", "3d", 0.4988, 0.5012, 0.1937], ["Cu", "3d", 0.8328, 0.1672, 0.683]], "relaxed_in": "r²SCAN", "starting_structure": "a calculated one from the Alexandria database"}, "ground_state": {"method": "r²SCAN", "program": "dft", "energy_above_hull_meV_per_atom": 44, "magnetic_order": "none"}, "notes_on_the_results": {"notes": ["The plasma frequency is 3.89 eV in the ab plane and 3.35 along c, with a root mean square of 3.72. On their own k-mesh, these sums have 0.61 states per eV and atom at the Fermi level.", "The resistivity times λ is 12.7 × 10⁻¹⁶ Ω m² in the ab plane and 15.9 along c, with a harmonic mean of 13.6."]}, "run_times": {"this_property": ["r²SCAN single point with band energies (12 atoms, 288 k-points, bands at 54 k-points): 29 s on 4 vCPUs (AMD EPYC).", "r²SCAN single point with band energies, 7 runs (12 atoms, 288 k-points): from 25 s to 51 s (both of those: bands at 320 k-points) on 16 vCPUs, summing to 3.8 min.", "BoltzTraP2, band interpolation and Boltzmann transport, 4 runs (12 atoms, 8 bands): from 3 s (54 irreducible k-points) to 8 s (991 irreducible k-points) on 4 vCPUs (Intel Xeon), summing to 20 s.", "Together these used 64 vCPU-minutes."]}}